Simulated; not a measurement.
{"conductor": "Al (fcc)", "grain_boundary": "asymmetric 43.2° boundary (5 -8 4)/(-10 -2 1) (Σ35)", "series": ["Asymmetric high-angle grain boundaries in Al (fcc)", "The asymmetric 43.2° boundary (5 -8 4)/(-10 -2 1) (Σ35) in cubic conductors"], "method_of_the_energies": "Plane-wave PAW DFT in our DFT code, at 0 K, without vibrations or spin–orbit coupling. The periodic cell has 151 atoms, and two boundaries about 15 Å apart, which an inversion makes alike. r²SCAN relaxed its atoms (to 0.015 eV/Å, on a coarser mesh, and without the program's test for saddles) and its third vector. The energies are single points on a mesh of 306 k-points in the whole zone, in 3 layers along the normal, with a Gaussian smearing of 0.15 eV extrapolated to none, and with the search for lower electronic states on. Those in PBEsol and RPBE are on r²SCAN's structures, scaled evenly to each method's own bulk volume. The plane waves fade out smoothly around 450 eV in r²SCAN, 450 eV in PBEsol and 450 eV in RPBE. The boundary's energy is the excess over the perfect crystal, on the same k-points in the plane, so that much of their error cancels.", "method_of_the_resistance": "Landauer transmission at zero bias between two semi-infinite perfect crystals, from plane-wave PAW DFT in our DFT code, in r²SCAN, PBEsol and LAK (the meta-GGA of Lebeda, Aschebrock and Kümmel), all on one structure. The junction's potential comes from a slab of 230 atoms, with about 15 Å or more of each crystal, k-points that span 38 Å or more, a Gaussian smearing of 0.1 eV and no search for lower electronic states. Each crystal's potential comes from a bulk run of its own. The plane waves fade out smoothly around 300 eV in r²SCAN, 300 eV in PBEsol and 570 eV in LAK. The conductance per area, G, is averaged over the electrons' energies at 300 K, with the atoms at rest, and is summed over 62 inequivalent k-points in r²SCAN, on a fixed mesh of 12×10. With G₁ and G₂ the perfect crystals' ballistic conductances, the specific resistance is 1/G − (1/G₁ + 1/G₂)/2, a formula that takes the arriving electrons' directions to be randomised. 1 fΩ m² is 10⁻¹⁵ Ω m². The junction is one boundary of the periodic cell, cut midway to the next on each side, and not relaxed again. The program's second, refined self-consistent run was left out.", "structure_found_by": "Learned potentials only proposed the structures. 2 independent searches, and one more from their best, made 3,486 trials on the learned NEP89 and PET-MAD-XS, many with annealing, that varied the grains' slide and the boundary's number of atoms. The learned PET-MAD ranked the best. r²SCAN relaxed 5 candidates, and this is the lowest that ended soundly, as the relaxation's mesh ranked them. No larger repeat was tried, and the search kept the boundary to a layer about 10 Å thick.", "tests": "These tests began from our usual meshes, which have a single layer of k-points along the normal. We tested one randomly drawn high-angle boundary in each of nine conductors, in r²SCAN. Grains about 1.7 times as thick changed the energy by at most 3%. Outside MoSi2, they changed the resistance by 4% in Cu and by under 2% in the rest. In six, 18 Å of each crystal in place of 11, and a finer sum over k-points, each changed the resistance by under 1%. MoSi2's changed by 7% with a longer slab and by 2% with a finer sum. Searches twice as long, from other seeds, changed the energy by at most 1.9% for eight boundaries in elemental metals and eight in compounds, but two of their resistances by 5 and 9%. For one boundary each in CoAl, RhAl, IrAl, NiSi and NiSi2, 22 Å of each crystal in place of 15 changed the resistance by at most 0.4%, though a crystal's potential had strayed by up to 0.5 eV. On 15 ordered grain boundaries in 11 conductors, 25 Å of each crystal in the slab changed the resistance by at most 0.5%. As a second code, SIESTA with TBtrans repeated 21 of our smaller general boundaries and faults in PBEsol, on the same structures and by the same formula. Of those, 9 had guests, and all were drawn at random. Our DFT code's whole resistance differed from SIESTA's by a median 0.9%, and by at most 19%.", "lab_check": "This method missed its lab check. As a share of what measured polycrystals show for each boundary crossed, which is itself uncertain by up to twofold, the median resistance of three to five clean general boundaries was about 110% in Al, 30% in Cu and 30% in Ni. Against less certain measurements it was about 110% in Ag, 50% in Au and 90% in Mo. In Zn the search gave too few boundaries to compare. Earlier studies by this method missed too, as real boundaries in bulk metals resisted more than the calculated ones. These energies haven't been compared with measurements.", "geometry": {"chosen": "At random, from the boundaries with unlike planes on the two sides that fit a small periodic cell, are turned by over 15° and lie over 10° from a symmetric one, leaving out those near Σ3 to Σ11. It stands for a general boundary, but isn't a draw from a real film's.", "lower grain": {"plane": "(5 -8 4)", "along_x": "[0 -1 -2]"}, "upper grain": {"plane": "(-10 -2 1)", "along_x": "[0 -1 -2]"}, "disorientation_deg": 43.2, "that_smallest_equivalent_rotation's_axis_from_the_boundary's_normal_deg": 38, "sigma": 35, "largest_strain_of_either_grain_in_the_plane_percent": 0.0, "r²SCAN_lattice_constants_A": [3.995, 3.995, 3.995]}, "energy_J_m2": {"r²SCAN": 0.73, "PBEsol": 0.62, "RPBE": 0.55}, "resistance": {"r²SCAN": {"specific_resistance_fOhm_m2": 0.376, "conductance_per_fOhm_m2": 0.9292, "perfect_crystal's_ballistic_conductance_per_fOhm_m2": {"lower grain": 1.41, "upper grain": 1.45}, "percent_of_channels_reflected": {"lower grain": 33.9, "upper grain": 36.0}, "percent_that_must_reflect_for_want_of_a_channel_at_the_same_wavevector_of_this_cell": {"lower grain": 3.0, "upper grain": 6.0}, "change_in_the_resistance_on_every_other_k_point_percent": 0.2}, "PBEsol": {"specific_resistance_fOhm_m2": 0.332, "conductance_per_fOhm_m2": 1.006, "perfect_crystal's_ballistic_conductance_per_fOhm_m2": {"lower grain": 1.49, "upper grain": 1.53}, "percent_of_channels_reflected": {"lower grain": 32.6, "upper grain": 34.2}, "percent_that_must_reflect_for_want_of_a_channel_at_the_same_wavevector_of_this_cell": {"lower grain": 3.0, "upper grain": 5.0}, "change_in_the_resistance_on_every_other_k_point_percent": 0.9}, "LAK": {"specific_resistance_fOhm_m2": 0.385, "conductance_per_fOhm_m2": 0.91, "perfect_crystal's_ballistic_conductance_per_fOhm_m2": {"lower grain": 1.38, "upper grain": 1.42}, "percent_of_channels_reflected": {"lower grain": 33.9, "upper grain": 36.1}, "percent_that_must_reflect_for_want_of_a_channel_at_the_same_wavevector_of_this_cell": {"lower grain": 3.0, "upper grain": 6.0}, "change_in_the_resistance_on_every_other_k_point_percent": 0.2}}, "its_range_across_methods_as_percent_of_their_mean": 14.5, "resistivity_that_one_such_boundary_across_a_line_every_10_nm_would_add_uOhm_cm": {"r²SCAN": 3.76, "PBEsol": 3.32, "LAK": 3.85}, "resistance_over_that_of_a_wall_that_scatters_every_electron_at_random": {"r²SCAN": 0.54, "PBEsol": 0.5, "LAK": 0.54}, "copper_by_the_same_methods": {"of": "the same boundary", "specific_resistance_fOhm_m2": {"r²SCAN": 0.178, "PBEsol": 0.177, "LAK": 0.183}, "this_one's_over_that": {"r²SCAN": 2.1, "PBEsol": 1.9, "LAK": 2.1}}, "another_form_of_this_boundary": {"about": "In r²SCAN, the next form, as the relaxation's mesh ranked them.", "energy_J_m2": 0.74, "specific_resistance_fOhm_m2": 0.37}, "the_boundary": {"about": "In r²SCAN, against the perfect crystal with as many atoms. An atom is disturbed if its dozen or so nearest neighbours lie, as a root mean square, over 0.28 Å from their places on either side.", "repeat's_area_A2": 81.8, "excess_volume_A3_per_A2": 0.46, "disturbed_atoms_per_nm2": 34.2, "thickness_of_their_layer_A": 6.6, "change_in_pairs_within_3.41_A_per_nm2": {"Al–Al": -17.1}, "shortest_distances_A": {"Al–Al": {"here": 2.57, "in_the_bulk": 2.82}}, "roomiest_hole's_distance_to_its_atoms_A": {"here": 2.27, "in_the_bulk": 2.0}}, "structure": {"repeat_in_the_plane_A": [[8.9323, 0.0, 0.0], [4.4662, 9.1529, 0.0]], "lower_crystal": {"fills_the_heights_below_A": 0.0, "vectors_A": [[-8.9323, 0.0, 0.0], [-4.4662, -9.1529, 0.0], [1.7865, 2.1793, 0.1949]], "atoms_A": [["Al", 10.272, 3.487, -0.097]]}, "atoms_between_A": [["Al", 3.127, 5.659, 0.118], ["Al", 4.914, 7.852, 0.335], ["Al", 2.24, 0.865, 0.465], ["Al", 4.002, 3.033, 0.666], ["Al", 5.802, 5.225, 0.887], ["Al", 7.61, 7.421, 1.087], ["Al", 4.915, 0.426, 1.294], ["Al", 6.684, 2.593, 1.417], ["Al", 8.492, 4.802, 1.655], ["Al", 10.272, 6.991, 1.897], ["Al", 12.061, 9.138, 2.071], ["Al", 9.396, 2.177, 2.179], ["Al", 2.228, 4.374, 2.449], ["Al", 4.018, 6.52, 2.692], ["Al", 5.835, 8.72, 2.862], ["Al", 3.12, 1.704, 3.026], ["Al", 4.847, 3.883, 3.185], ["Al", 6.725, 6.118, 3.405], ["Al", 8.468, 8.303, 3.723], ["Al", 5.821, 1.297, 3.851], ["Al", 7.543, 3.454, 3.871], ["Al", 9.399, 5.707, 4.211], ["Al", 11.212, 7.832, 4.483], ["Al", 8.545, 0.949, 4.507], ["Al", 10.284, 3.019, 4.709], ["Al", 4.987, 7.411, 5.198], ["Al", 3.019, 5.256, 5.261], ["Al", 5.709, 4.755, 5.559], ["Al", 3.927, 2.467, 5.568], ["Al", 7.572, 7.011, 6.084], ["Al", 9.48, 9.104, 6.218], ["Al", 8.362, 4.243, 6.238], ["Al", 1.991, 0.564, 6.352], ["Al", 6.539, 2.256, 6.655], ["Al", 12.481, 9.015, 6.776], ["Al", 10.475, 3.235, 7.391], ["Al", 4.067, 4.174, 7.669], ["Al", 9.353, 5.978, 7.981], ["Al", 6.599, 5.121, 8.007], ["Al", 11.944, 6.704, 8.011], ["Al", 5.638, 7.692, 8.171], ["Al", 8.265, 8.487, 8.508], ["Al", 6.408, 0.281, 8.751], ["Al", 9.299, 1.158, 8.834], ["Al", 3.122, 1.941, 9.098], ["Al", 5.752, 2.856, 9.35], ["Al", 8.447, 3.717, 9.414], ["Al", 11.093, 4.608, 9.736], ["Al", 4.783, 5.549, 9.953], ["Al", 7.515, 6.394, 10.164], ["Al", 10.181, 7.239, 10.296], ["Al", 12.823, 8.123, 10.419], ["Al", 6.558, 8.966, 10.645], ["Al", 4.785, 0.676, 10.917], ["Al", 7.518, 1.56, 11.048], ["Al", 1.265, 2.423, 11.247], ["Al", 3.937, 3.305, 11.468], ["Al", 6.621, 4.177, 11.644], ["Al", 9.284, 5.035, 11.84], ["Al", 3.018, 5.936, 12.069], ["Al", 5.696, 6.81, 12.256], ["Al", 8.385, 7.669, 12.464], ["Al", 11.071, 8.544, 12.634], ["Al", 0.344, 0.255, 12.82], ["Al", 3.015, 1.124, 13.026], ["Al", 5.713, 2.001, 13.219], ["Al", 8.391, 2.868, 13.404], ["Al", 2.135, 3.738, 13.605], ["Al", 4.819, 4.616, 13.804], ["Al", 7.495, 5.483, 14.001], ["Al", 10.17, 6.357, 14.198], ["Al", 3.917, 7.235, 14.4], ["Al", 6.596, 8.105, 14.597], ["Al", 9.279, 8.976, 14.789], ["Al", 7.495, 0.692, 14.981], ["Al", 1.24, 1.562, 15.173]], "upper_crystal": {"fills_the_heights_above_A": 15.271, "vectors_A": [[8.9323, 0.0, 0.0], [-4.4661, 9.1529, 0.0], [2.6797, 0.8717, 0.1949]], "atoms_A": [["Al", 1.24, 1.562, 15.173]]}}, "run_times": ["r²SCAN relaxation of the bulk, in our DFT code (1 atoms): 5 s on 16 vCPUs (AMD EPYC).", "search for the boundary's low forms, on the learned potentials NEP89, PET-MAD-XS and PET-MAD, 3 runs: 1,854 to 1,876 s each on 32 vCPUs (AMD EPYC, Intel Xeon).", "r²SCAN relaxation of a form of the boundary, in our DFT code, 5 runs (151 to 160 atoms): 274 to 550 s each on 16 vCPUs (AMD EPYC, Intel Xeon).", "r²SCAN single points of the grains' perfect crystals, in our DFT code (1 atoms): 43 s on 16 vCPUs (Intel Xeon).", "r²SCAN single point of the bicrystal, in our DFT code, 2 runs (151 to 154 atoms): 47 to 49 s each on one H100.", "r²SCAN single points of the grains' perfect crystals, in our DFT code (1 atoms): 14 s on one H100.", "PBEsol relaxation of the bulk, in our DFT code (1 atoms): 5 s on 16 vCPUs (AMD EPYC).", "PBEsol single point of the bicrystal, in our DFT code (151 atoms): 35 s on one H100.", "PBEsol single points of the grains' perfect crystals, in our DFT code (1 atoms): 16 s on one H100.", "RPBE relaxation of the bulk, in our DFT code (1 atoms): 6 s on 16 vCPUs (AMD EPYC).", "RPBE single point of the bicrystal, in our DFT code (151 atoms): 37 s on one H100.", "RPBE single points of the grains' perfect crystals, in our DFT code (1 atoms): 16 s on one H100.", "r²SCAN transmission in our DFT code, 2 runs (230 to 232 atoms): 43 to 44 s each on one H100.", "PBEsol transmission in our DFT code (230 atoms): 44 s on one H100.", "LAK transmission in our DFT code (230 atoms): 100 s on one H100."]}